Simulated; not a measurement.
{"formula": "Sr3SeO6", "space_group": "P2_1/c", "property": "band gap", "method": {"name": "HSE06, without phonons or spin–orbit coupling, but for the values that name the coupling", "program": "dft", "known_error": "In our tests on crystals other than halides to which it gave 4 to 6 eV, HSE06 missed 14 measured band gaps by 0.4 eV on average, nearly always too narrow, and 28 edges of absorption by as much, either way."}, "notes": ["Coordinates of k are in the reciprocal axes of the conventional cell.", "The remaining notes are on the crystal's structure and ground state.", "The crystal lies 26 meV per atom above another structure of this formula, one built by analogy with a form of Sr₃WO₆, in space group Cc."], "structure": {"cell": {"a": 5.78, "b": 5.84, "c": 9.974, "beta": 124.71}, "sites": [["Sr", "2a", 0, 0, 0], ["Sr", "4e", 0.26, 0.0369, 0.7506], ["Se", "2d", 0.5, 0, 0.5], ["O", "4e", 0.2116, 0.0236, 0.2869], ["O", "4e", 0.2881, 0.6816, 0.0368], ["O", "4e", 0.3694, 0.2494, 0.0452]], "relaxed_in": "r²SCAN", "starting_structure": "a calculated one from the Alexandria database"}, "values": {"band_gap_eV": 4.75, "gap_type": "indirect", "valence_top_at": "zone-boundary point k = (0, 0.5, 0.5)", "conduction_bottom_at": "Γ", "least_direct_gap_eV": 4.82, "least_direct_gap_at": "Γ", "band_gap_with_spin_orbit_eV": 4.75}, "ground_state": {"method": "r²SCAN", "program": "dft", "energy_above_hull_meV_per_atom": 26, "band_gap_eV": 3.49, "magnetic_order": "none"}, "notes_on_the_results": {"notes": ["Spin–orbit coupling doesn't change the gap in r²SCAN on this structure, and so is taken not to change HSE06's."]}, "run_times": {"this_property": ["HSE06 single point with band energies (20 atoms, 24 k-points, bands at 6 k-points): 25 s on 16 vCPUs (AMD EPYC).", "r²SCAN+SOC single point with band energies (20 atoms, 36 k-points, with a search for the band edges over many further k-points): 17 s on 16 vCPUs (AMD EPYC).", "Together these used 11 vCPU-minutes.", "Of these, the runs added for a study of the band edges with spin–orbit coupling (methods run: r²SCAN+SOC) used 4.5 vCPU-minutes.", "A calculation may also rest on runs that weren't added for it."]}}